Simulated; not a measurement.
{"series": "cyclo[CH2CHCHCHCHCHCHCH]* + O* → cyclo[CCHCH2CHCHCHCHCH]* + OH*, on the clean faces of conductors", "what_changes": "the face", "about": "These values are gathered from the members' own records, and the series may have further members that aren't given here. A pair of members is compared in the methods that have both. The methods disagree on it if two put it in opposite orders, each by more than any stated margin, and it's otherwise too close to tell if one is within that margin. Signs are counted likewise. A percentage is null where the mean size is within the margin. Agreement between methods doesn't show that they're right.", "quantities": [{"quantity": "the reaction's energy, in eV", "methods_and_checks": ["Plane-wave PAW DFT. rev-vdW-DF2 made the structures and vibrations, from starts that learned potentials proposed, and r²SCAN+rVV10, optB88-vdW and RPBE are single points on those structures. optB88-vdW is close kin to rev-vdW-DF2, so their agreement shows little, and RPBE has no dispersion, so it binds large fragments too weakly. A star marks what is adsorbed. Each fragment is alone in its cell on a clean face, where a film that grows is crowded and rough. Energies are electronic, with no zero-point energy unless they say so. Against 9 binding energies of H, O and small molecules on Ru, Rh and Ir, derived from measurements, the mean absolute error was 0.33 eV (29% of the mean size) in rev-vdW-DF2, 0.49 (43%) in r²SCAN+rVV10, 0.33 (29%) in optB88-vdW and 0.29 (25%) in RPBE. In rev-vdW-DF2, all of them were too strong. RPBE's error is mostly that of NH₃ and two alkanes, which it binds too weakly or not at all. In rev-vdW-DF2, 7 differences between them of over 0.2 eV (0.61 on average) were 25% off, and 100% had the right sign. So rev-vdW-DF2 missed our pass mark (0.2 eV and 25%, with differences under 50% off and 85% right in sign). Trends between faces are barely tested. No measured case had a halogen, a precursor or a large ligand, or was on Mo or a compound."], "members": [{"member": "Cu(111)", "rev-vdW-DF2": 0.26, "r²SCAN+rVV10": 0.23, "optB88-vdW": 0.32, "RPBE": 0.33}, {"member": "Rh(100)", "rev-vdW-DF2": 0.2, "r²SCAN+rVV10": 0.18, "optB88-vdW": 0.27, "RPBE": 0.22}], "agreement": {"margin": 0.05, "all methods but RPBE": {"on_each_member's_sign": {"agree": 2, "disagree": 0}, "on_each_pair's_order": {"agree": 0, "disagree": 0, "too_close_to_tell": 1}}, "all methods": {"on_each_member's_sign": {"agree": 2, "disagree": 0}, "on_each_pair's_order": {"agree": 0, "disagree": 0, "too_close_to_tell": 1}}, "r²SCAN+rVV10 against rev-vdW-DF2": {"on_each_member's_sign": {"agree": 2, "disagree": 0}, "on_each_pair's_order": {"agree": 0, "disagree": 0, "too_close_to_tell": 1}, "mean_difference": -0.025, "mean_absolute_difference_as_percent_of_the_mean_size": 10.9, "mean_absolute_difference_in_changes_between_members_as_percent_of_their_mean_size": 16.7}, "optB88-vdW against rev-vdW-DF2": {"on_each_member's_sign": {"agree": 2, "disagree": 0}, "on_each_pair's_order": {"agree": 0, "disagree": 0, "too_close_to_tell": 1}, "mean_difference": 0.065, "mean_absolute_difference_as_percent_of_the_mean_size": 28.3, "mean_absolute_difference_in_changes_between_members_as_percent_of_their_mean_size": 16.7}, "RPBE against rev-vdW-DF2": {"on_each_member's_sign": {"agree": 2, "disagree": 0}, "on_each_pair's_order": {"agree": 1, "disagree": 0}, "mean_difference": 0.045, "mean_absolute_difference_as_percent_of_the_mean_size": 19.6, "mean_absolute_difference_in_changes_between_members_as_percent_of_their_mean_size": 83.3}}}, {"quantity": "the barrier, as the rise from the reactants to the highest of them, the top and the products, in eV", "methods_and_checks": ["Plane-wave PAW DFT. rev-vdW-DF2 made the structures and vibrations, from starts that learned potentials proposed, and r²SCAN+rVV10, optB88-vdW and RPBE are single points on those structures. optB88-vdW is close kin to rev-vdW-DF2, so their agreement shows little, and RPBE has no dispersion, so it binds large fragments too weakly. A star marks what is adsorbed. Each fragment is alone in its cell on a clean face, where a film that grows is crowded and rough. Energies are electronic, with no zero-point energy unless they say so. Against 15 barriers of small molecules on Ru, Rh, Ir and NiAl, derived from measurements (three are those of functionals that match molecular beams, one of them RPBE), the mean absolute error was 0.41 eV (46% of the mean size) in rev-vdW-DF2, 0.50 (55%) in r²SCAN+rVV10, 0.35 (39%) in optB88-vdW and 0.16 (18%) in RPBE. On average rev-vdW-DF2 put the 7 from the gas 0.56 eV (77%) too low, the 5 splittings on the surface 0.29 eV (31%) too low and the 3 recombinations 0.28 eV (22%) too high. In rev-vdW-DF2, 29 differences between them of over 0.2 eV (0.87 on average) were 58% off, and 86% had the right sign. So rev-vdW-DF2 missed our pass mark (0.2 eV and 25%, with differences under 50% off and 85% right in sign). RPBE met it. Trends between faces are barely tested. No measured case had a halogen, a precursor or a large ligand, or was on Mo or a silicide."], "members": [{"member": "Cu(111)", "rev-vdW-DF2": 0.97, "r²SCAN+rVV10": 1.05, "optB88-vdW": 1.04, "RPBE": 1.01}, {"member": "Rh(100)", "rev-vdW-DF2": 1.03, "r²SCAN+rVV10": 1.11, "optB88-vdW": 1.09, "RPBE": 1.08}], "agreement": {"margin": 0.05, "all methods but RPBE": {"on_each_member's_sign": {"agree": 2, "disagree": 0}, "on_each_pair's_order": {"agree": 0, "disagree": 0, "too_close_to_tell": 1}}, "all methods": {"on_each_member's_sign": {"agree": 2, "disagree": 0}, "on_each_pair's_order": {"agree": 0, "disagree": 0, "too_close_to_tell": 1}}, "r²SCAN+rVV10 against rev-vdW-DF2": {"on_each_member's_sign": {"agree": 2, "disagree": 0}, "on_each_pair's_order": {"agree": 1, "disagree": 0}, "mean_difference": 0.08, "mean_absolute_difference_as_percent_of_the_mean_size": 8.0, "mean_absolute_difference_in_changes_between_members_as_percent_of_their_mean_size": 0.0}, "optB88-vdW against rev-vdW-DF2": {"on_each_member's_sign": {"agree": 2, "disagree": 0}, "on_each_pair's_order": {"agree": 0, "disagree": 0, "too_close_to_tell": 1}, "mean_difference": 0.065, "mean_absolute_difference_as_percent_of_the_mean_size": 6.5, "mean_absolute_difference_in_changes_between_members_as_percent_of_their_mean_size": 16.7}, "RPBE against rev-vdW-DF2": {"on_each_member's_sign": {"agree": 2, "disagree": 0}, "on_each_pair's_order": {"agree": 1, "disagree": 0}, "mean_difference": 0.045, "mean_absolute_difference_as_percent_of_the_mean_size": 4.5, "mean_absolute_difference_in_changes_between_members_as_percent_of_their_mean_size": 16.7}}}]}